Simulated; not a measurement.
{"formula": "Mg6Ga3Sn", "space_group": "P2_1/c", "property": "electric field gradients and quadrupole couplings", "method": {"name": "r²SCAN", "program": "dft", "known_error": "In our tests on 74 crystals, 83 quadrupole couplings of various elements lay typically 10% from the measured ones, and within 25% four times in five, though small ones can be far off."}, "notes": ["The gradients are for atoms at rest. Vzz is the tensor's principal value of largest size. A coupling is the size of eQVzz/h, for the isotope's tabulated quadrupole moment Q (Stone, IAEA, INDC(NDS)-0833, 2021). A site's number counts its element's sites in the structure's order.", "Spin–orbit coupling is left out, which can move the gradients at and beside Sn. In our tests it moved some heavy elements' by next to nothing, and Bi's in Bi₂Se₃ by over half."], "caution": "Some of these results are doubtful; see the notes after them.", "values": {"sites": {"Mg1": {"Vzz_1e21_V_per_m2": -0.6, "asymmetry": 0.75, "isotope": "25Mg", "quadrupole_coupling_size_MHz": 2.87, "highest_NQR_line_MHz": 0.791}, "Mg2": {"Vzz_1e21_V_per_m2": 0.96, "asymmetry": 0.72, "isotope": "25Mg", "quadrupole_coupling_size_MHz": 4.6, "highest_NQR_line_MHz": 1.28}, "Mg3": {"Vzz_1e21_V_per_m2": 1.47, "asymmetry": 0.64, "isotope": "25Mg", "quadrupole_coupling_size_MHz": 7.06, "highest_NQR_line_MHz": 1.98}, "Ga1": {"Vzz_1e21_V_per_m2": -4.67, "asymmetry": 0.84, "Vzz_axis": "at 37° to its shortest bond (to Mg)", "isotope": "69Ga", "quadrupole_coupling_size_MHz": 19.3, "highest_NQR_line_MHz": 10.7}, "Ga2": {"Vzz_1e21_V_per_m2": -4.64, "asymmetry": 0.45, "Vzz_axis": "towards a neighbouring Mg", "isotope": "69Ga", "quadrupole_coupling_size_MHz": 19.2, "highest_NQR_line_MHz": 9.91}, "Sn": {"Vzz_1e21_V_per_m2": 17.2, "asymmetry": 0.29}}}, "structure": {"cell": {"a": 8.241, "b": 5.748, "c": 12.083, "beta": 131.83}, "sites": [["Mg", "4e", 0.0924, 0.2599, 0.7411], ["Mg", "4e", 0.213, 0.0966, 0.5488], ["Mg", "4e", 0.4042, 0.5923, 0.5961], ["Ga", "2a", 0, 0, 0], ["Ga", "4e", 0.2302, 0.7012, 0.2372], ["Sn", "2d", 0.5, 0, 0.5]], "relaxed_in": "r²SCAN", "starting_structure": "a calculated one from the Alexandria database"}, "ground_state": {"method": "r²SCAN", "program": "dft", "energy_above_hull_meV_per_atom": 122, "magnetic_order": "none"}, "notes_on_the_results": {"notes": ["By Löwdin's projections, Ga1's p orbital along the axis of Vzz holds 1.30 electrons, and the two across it 1.05 each on average; Ga2's p orbital along the axis of Vzz holds 1.27 electrons, and the two across it 0.97 each on average. These counts move charge from anions to cations, so they compare only between sites with like neighbours, and to about 0.03 electron. In our tests such counts followed large changes of a gradient, but not always those of about 10%.", "At Mg1, Mg2, Mg3 and Sn, a coarser mesh of k-points may change the gradient by up to a quarter, or by 0.04 × 10²¹ V/m² where it is small.", "Where the asymmetry is near 1, Vzz's sign and axis say little.", "The remaining notes are on the crystal's structure and ground state.", "The crystal's relaxation moved far from the starting structure."]}, "run_times": {"this_property": ["r²SCAN single point with electric field gradients, 2 runs (20 atoms): 11 s (210 k-points) and 1.7 min (448 k-points) on 16 vCPUs.", "r²SCAN single point (20 atoms, 216 k-points): 16 s on 16 vCPUs (AMD EPYC).", "Together these used 35 vCPU-minutes."]}}